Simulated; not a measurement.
{"formula": "Mn3IrGe", "space_group": "P2_13", "property": "magnetic moments under pressure", "method": {"name": "r²SCAN, from cells of slightly less and more volume with the shape and atoms relaxed, at 0 K", "program": "dft", "known_error": "In our tests of r²SCAN on three strongly magnetic metals, the net moment's fall with pressure was within 12% of the measured one in two of them, but three times too small in YFe₂, and in 29 crystals whose d ln m/d ln V was 1 or more, another meta-GGA found no magnetic order in half, and typically differed by a factor of two in the rest."}, "notes": ["r²SCAN can give V, Cr or Mn moments that are too large, or that the real metal lacks, and may then make it far too soft. In one test, on ten metals in which a third or more of the atoms were of those elements and had at least 1 μB, three bulk moduli were 24 to 43% below the measured ones, and the rest within 18%.", "The values leave out spin–orbit coupling.", "The remaining notes are on the crystal's structure and ground state.", "A non-collinear magnetic order, of which none was calculated, may be lower.", "r²SCAN can give a metal moments that are too large, or that the real one lacks, and can choose the wrong order.", "r²SCAN's large moments on Mn made several metals' volumes over 5% too large in our tests."], "caution": "The crystal's structure or ground state is in some doubt; see the notes after the results.", "structure": {"cell": {"a": 6.638}, "sites": [["Mn", "12b", 0.0472, 0.1314, 0.7937], ["Ir", "4a", 0.5642, 0.5642, 0.5642], ["Ge", "4a", 0.1891, 0.1891, 0.1891]], "relaxed_in": "r²SCAN", "starting_structure": "a calculated one from the Materials Project"}, "values": {"log_moment_slope_with_log_volume": 0.62, "hydrostatic_bulk_modulus_GPa": 136}, "ground_state": {"method": "r²SCAN", "program": "dft", "energy_above_hull_meV_per_atom": 0, "magnetic_order": "ferrimagnetic", "kind_of_order_is_decided_in_this_method": false}, "notes_on_the_results": {"notes": ["With 2% less and more volume (steps of 0.02 in ln V), and the shape and atoms relaxed, in the same magnetic order, the pressure changes by +2.83 and −2.59 GPa, which is a bulk modulus of 136 GPa.", "The integral of the spin density's size, which is 2.46 μB per atom, changes by −1.25% when squeezed and by +1.21% when stretched, so d ln m/d ln V is 0.62. The net moment changes by −0.035 and +0.036 μB per formula unit.", "The remaining notes are on the crystal's structure and ground state.", "The magnetic order is undecided, since the lowest states are too close to rank with confidence.", "In its magnetic order, a distortion strains the crystal by up to 1.6% and shifts atoms by up to 0.07 Å, which is averaged out in the structure that is given."]}, "run_times": {"this_property": ["r²SCAN relaxation in a fixed cell, 6 runs (20 atoms, 336 k-points, spin-polarised): from 96 s (2 steps) to 5.2 min (4 steps) on 16 vCPUs (AMD EPYC), summing to 19 min."]}}